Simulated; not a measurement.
{"formula": "Ba2AsTe4", "space_group": "P2_1/m", "property": "Bader charges", "method": {"name": "r²SCAN+rVV10, with Bader's analysis of the density", "program": "our DFT code", "known_error": "In our tests on over 100 crystals, our DFT code's and VASP's mean charges of an element differed by 0.01 e in the median, and by about 0.3 e at most, in perchlorates, where our DFT code's match a calculation with all the electrons."}, "notes": ["Sites are numbered by element in the order of the structure's list, and are given only where an element's atoms differ by 0.05 e or more.", "A Bader charge is not an oxidation state: in a salt it's usually smaller, and in an alloy it also counts how the atoms share the space.", "Our own script averages the atoms' charges, and gives any maximum of the density on a bond between two like atoms of a non-metal or metalloid to those atoms.", "Electrons between the atoms, as in an electride, count as an atom's unless the density has a maximum there.", "The values leave out spin–orbit coupling."], "structure": {"cell": {"a": 7.728, "b": 7.536, "c": 9.001, "beta": 105.63}, "sites": [["Ba", "2e", 0.2221, 0.25, 0.0434], ["Ba", "2e", 0.2886, 0.25, 0.5802], ["As", "2e", 0.7489, 0.25, 0.6819], ["Te", "2e", 0.6127, 0.25, 0.3495], ["Te", "2e", 0.6386, 0.25, 0.9565], ["Te", "4f", -0.0173, 0.5037, 0.7264]], "relaxed_in": "r²SCAN+rVV10", "starting_structure": "a calculated one from the Alexandria database"}, "values": {"mean_charges_e": {"Ba": 1.4, "As": -0.07, "Te": -0.68}, "charges_of_unlike_sites_e": {"Te1": -0.77, "Te2": -0.73, "Te3": -0.62}, "mean_basin_volumes_Å3": {"Ba": 28.7, "As": 24.2, "Te": 42.7}}, "ground_state": {"method": "r²SCAN+rVV10", "program": "our DFT code", "energy_above_hull_meV_per_atom": 96, "magnetic_order": "none"}, "run_times": {"this_property": ["Our DFT code, r²SCAN+rVV10 single point with Bader charges (14 atoms, 200 k-points): 57 s on 16 vCPUs (Intel Xeon)."]}}